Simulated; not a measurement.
{"formula": "Y3AsTe3", "space_group": "P6_3/m", "property": "band gap", "method": {"name": "HSE06, without phonons or spin–orbit coupling, but for the values that name the coupling", "program": "dft", "known_error": "In our tests on 27 semiconductors to which it gave under 1 eV, HSE06 missed the measured gap by 0.2 eV on average."}, "notes": ["The change that spin–orbit coupling makes to the gap is from HSE06 made self-consistent with it.", "In our tests on 16 gaps under 4 eV, HSE06 with the coupling was 0.2 eV narrower than measured on average, and it can be 1 eV narrower in an ionic crystal.", "Coordinates of k are in the reciprocal axes of the conventional cell.", "The remaining notes are on the crystal's structure and ground state.", "The ground state's two gaps alone don't show whether spin–orbit coupling has inverted the bands."], "structure": {"cell": {"a": 11.905, "c": 4.155}, "sites": [["Y", "6h", 0.4901, 0.1485, 0.25], ["As", "2c", "1/3", "2/3", 0.25], ["Te", "6h", 0.36, 0.3159, 0.25]], "relaxed_in": "r²SCAN+rVV10", "starting_structure": "a calculated one from the Open Quantum Materials Database"}, "values": {"band_gap_eV": 0.57, "gap_type": "direct", "valence_top_at": "Γ", "conduction_bottom_at": "Γ", "least_direct_gap_eV": 0.57, "band_gap_with_spin_orbit_eV": 0.43, "least_direct_gap_with_spin_orbit_eV": 0.43}, "ground_state": {"method": "r²SCAN+rVV10", "program": "dft", "energy_above_hull_meV_per_atom": 125, "band_gap_eV": 0.31, "band_gap_with_spin_orbit_eV": 0.19, "magnetic_order": "none"}, "notes_on_the_results": {"notes": ["The conduction bands are as low at a point near k = (0.07, 0.2, 0), to within 0.01 eV."]}, "run_times": {"this_property": ["HSE06 single point with band energies (14 atoms, 63 k-points, bands at 2 k-points): 38 s on 32 vCPUs (AMD EPYC).", "HSE06 single point with band energies (14 atoms, 20 k-points, bands at 2 k-points): 30 s on 16 vCPUs (AMD EPYC).", "HSE06+SOC single point with band energies, 2 runs (14 atoms, 20 k-points): 3.0 min (bands at 2 k-points) and 3.8 min (bands at 3 k-points) on 32 vCPUs (AMD EPYC).", "Together these used 4.1 vCPU-hours."]}}